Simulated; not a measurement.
{"formula": "Pd3B", "space_group": "P6_322", "property": "surface energy and work function", "of": {"face": "(1 0 -1 1)", "terminations": ["Pd, with Pd at 0.47 Å and B at 0.77 Å beneath it as cut", "Pd, with Pd at 0.58 Å and Pd at 1.04 Å beneath it as cut"]}, "method": {"name": "r²SCAN on a slab", "program": "dft", "known_error": "In our r²SCAN tests, work functions were 0.2 eV too low on average and up to 0.7 (37 faces of 16 crystals), and five elements' mean surface energies within 21% of measurement; compounds' are untested."}, "notes": ["The surface stress is rough: in our test on one face of a metal, it went from 0.8 to 1.9 N/m with the mesh and the thickness.", "The cut breaks 51.8 Pd–Pd (2.81 to 3.00 Å) and 9.1 Pd–B (2.09 Å) bonds per nm², for the two new faces together.", "The slab's two sides differ, so its energy and stress are their means, and any pair of numbers is in the order of the terminations.", "The slab is bare and stoichiometric. A learned potential (PET-OMat) chose its cut and starting positions, from which r²SCAN relaxed it, with its middle held. A reconstruction may have been missed, and no other thickness was tried."], "values": {"mean_surface_energy_J_per_m2": 1.6, "work_function_eV": [4.81, 4.47], "mean_tensile_surface_stress_averaged_over_directions_N_per_m": 1.4, "outer_atoms_move_out_from_slab_middle_A": [{"Pd": -0.14}, {"Pd": -0.12}]}, "structure": {"cell": {"a": 5.043, "c": 4.821}, "sites": [["Pd", "6g", 0.3221, 0, 0], ["B", "2c", "1/3", "2/3", 0.25]], "relaxed_in": "r²SCAN", "starting_structure": "a calculated one from the Alexandria database", "slab": {"atoms": 32, "thickness_A": 12.9, "surface_cell": {"a": 5.04, "b": 6.98, "gamma": 68.8}}}, "ground_state": {"method": "r²SCAN", "program": "dft", "energy_above_hull_meV_per_atom": 14, "magnetic_order": "none"}, "notes_on_the_results": {"notes": ["Another cut of this face gives 1.6 J/m².", "The remaining notes are on the crystal's structure and ground state.", "The crystal lies 14 meV per atom above another structure of this formula, a measured one (COD 1511295) in space group Pnma."]}, "run_times": {"this_property": ["The learned potential PET-OMat, first guess at the structure, which DFT may not use (8 atoms): 12 s on 4 vCPUs (AMD EPYC).", "The learned potential PET-OMat, screening and relaxations of candidate slabs, 4 runs (at most 112 atoms): from 39 s (1 face) to 4.5 min (12 faces) on 16 vCPUs, summing to 7.0 min.", "r²SCAN relaxation in a fixed cell, 6 runs (cell with vacuum): from 37 s (24 atoms, 64 k-points, 4 steps) to 99 s (64 atoms, 24 k-points, 5 steps) on 16 vCPUs, summing to 7.2 min.", "r²SCAN single point, 9 runs: from 19 s (24 atoms, 121 k-points, cell with vacuum) to 2.7 min (64 atoms, 55 k-points, cell with vacuum) on 16 vCPUs, summing to 12 min.", "r²SCAN single point, 3 runs (8 atoms): from 21 s (1,694 k-points) to 2.3 min (1,848 k-points) on 4 vCPUs (Intel Xeon), summing to 4.1 min.", "Together these used 7.3 vCPU-hours.", "These runs were for 6 cuts of its faces together."]}}